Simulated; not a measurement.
{"formula": "VOBr2", "space_group": "Immm", "property": "band gap", "method": {"name": "HSE06, without phonons or spin–orbit coupling", "program": "dft", "known_error": "In our tests on seven magnetic oxides of Ti or V, HSE06's gap was 0.9 to 2.2 eV wider than the measured one."}, "notes": ["The least direct gap is taken within one spin.", "HSE06's band edges were sought on its k-mesh, at points where the ground state's bands lie at or near their edges, and where its own levels pointed to a narrower gap. So a place that symmetry doesn't fix is usually taken from those bands, and is only rough.", "HSE06 can hold up moments and open a false gap in a compound that is really a metal, as many with one d electron or a mixed valence are.", "Coordinates of k are in the reciprocal axes of the conventional cell.", "The remaining notes are on the crystal's structure and ground state.", "A real form can lie above another if it is made at high pressure or temperature. DFT can also misrank two forms, as r²SCAN puts rutile above anatase, and hcp Co above bcc.", "r²SCAN+U+rVV10 can choose the wrong magnetic order, or give one to a crystal that really has none.", "A U can give moments to a compound with one d electron that really has none, as it does the metal SrVO₃, and VO₂, whose ions really pair."], "caution": "The crystal's structure or ground state is in some doubt; see the notes after the results.", "values": {"band_gap_eV": 1.08, "gap_type": "indirect, but nearly direct", "valence_top_at": "Γ", "conduction_bottom_at": "zone-boundary point k = (0, 0.5, 0.5)", "least_direct_gap_eV": 1.1, "least_direct_gap_at": "near k = (0, 0.51, 0.12)", "sizes_of_the_largest_moments_within_atomic_spheres_μB": {"V": 0.83, "O": 0.11}}, "structure": {"cell": {"a": 3.587, "b": 3.651, "c": 12.743}, "sites": [["V", "2a", 0, 0, 0], ["O", "2b", 0, 0.5, 0.5], ["Br", "4j", 0.5, 0, 0.3606]], "relaxed_in": "r²SCAN+U+rVV10 (U = 1 eV on V)", "starting_structure": "a calculated one from the Materials Project"}, "ground_state": {"method": "r²SCAN+U+rVV10", "program": "dft", "energy_above_hull_meV_per_atom": 26, "band_gap_eV": 0.36, "magnetic_order": "ferromagnetic", "kind_of_order_is_decided_in_this_method": false}, "notes_on_the_results": {"notes": ["Both edges belong to the majority spin.", "The remaining notes are on the crystal's structure and ground state.", "The crystal lies 26 meV per atom above another structure of this formula, one built by analogy with a form of NbOBr₂, in space group Imm2.", "The magnetic order is undecided, since the lowest states are too close to rank with confidence."]}, "run_times": {"this_property": ["HSE06 single point with band energies (4 atoms, 128 k-points, bands at 4 k-points, spin-polarised): 21 s on 16 vCPUs (AMD EPYC)."]}}